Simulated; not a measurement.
{"formula": "RbV2O6H", "space_group": "C2/c", "property": "electric field gradients and quadrupole couplings", "method": {"name": "r²SCAN", "program": "dft", "known_error": "In our tests on 74 crystals, 83 quadrupole couplings of various elements lay typically 10% from the measured ones, and within 25% four times in five, though small ones can be far off."}, "notes": ["The gradients are for atoms at rest. Vzz is the tensor's principal value of largest size. A coupling is the size of eQVzz/h, for the isotope's tabulated quadrupole moment Q (Stone, IAEA, INDC(NDS)-0833, 2021). A site's number counts its element's sites in the structure's order.", "Our tests had no ²H. Where water or a CH₃, NH₃ or NH₄ group turns, a measured coupling is an average, and can be far smaller.", "The remaining notes are on the crystal's structure and ground state.", "In a chromate or an alkali metal's vanadate, the gap in r²SCAN can be too wide, as four were by 15 to 23% in our tests."], "caution": "Some of these results are doubtful; see the notes after them.", "values": {"sites": {"Rb": {"Vzz_1e21_V_per_m2": -4.85, "asymmetry": 0.8, "isotope": "87Rb", "quadrupole_coupling_size_MHz": 15.7, "highest_NQR_line_MHz": 8.62}, "V": {"Vzz_1e21_V_per_m2": -3.87, "asymmetry": 0.4, "Vzz_axis": "towards a neighbouring O", "isotope": "51V", "quadrupole_coupling_size_MHz": 4.86, "highest_NQR_line_MHz": 1.02}, "O1": {"Vzz_1e21_V_per_m2": 5.56, "asymmetry": 0.85, "isotope": "17O", "quadrupole_coupling_size_MHz": 3.44, "highest_NQR_line_MHz": 0.933}, "O2": {"Vzz_1e21_V_per_m2": -1.58, "asymmetry": 0.46, "isotope": "17O", "quadrupole_coupling_size_MHz": 0.979, "highest_NQR_line_MHz": 0.283}, "O3": {"Vzz_1e21_V_per_m2": 3.91, "asymmetry": 0.31, "isotope": "17O", "quadrupole_coupling_size_MHz": 2.42, "highest_NQR_line_MHz": 0.712}, "H": {"Vzz_1e21_V_per_m2": 0.78, "asymmetry": 0.04, "isotope": "2H", "quadrupole_coupling_size_MHz": 0.054, "highest_NQR_line_MHz": 0.041}}}, "structure": {"cell": {"a": 9.701, "b": 13.199, "c": 5.843, "beta": 105.68}, "sites": [["Rb", "4e", 0, 0.1596, 0.25], ["V", "8f", 0.2018, 0.4378, 0.1947], ["O", "8f", 0.1164, 0.0608, 0.7217], ["O", "8f", 0.1453, 0.3247, 0.127], ["O", "8f", 0.1452, 0.5204, 0.9454], ["H", "4e", 0, 0.9331, 0.25]], "relaxed_in": "r²SCAN", "starting_structure": "a calculated one from the Alexandria database"}, "ground_state": {"method": "r²SCAN", "program": "dft", "energy_above_hull_meV_per_atom": 81, "magnetic_order": "none"}, "notes_on_the_results": {"notes": ["By Löwdin's projections, V's d orbitals hold 3.27 electrons, and dxy + dx²−y² − (dxz + dyz)/2 − dz² is −0.26, with z along the axis of Vzz. These counts move charge from anions to cations, so they compare only between sites with like neighbours, and to about 0.03 electron. A positive imbalance makes Vzz more positive, but uneven p orbitals, which aren't counted, often outweigh it.", "Where the asymmetry is near 1, Vzz's sign and axis say little.", "The remaining notes are on the crystal's structure and ground state.", "The crystal's relaxation moved far from the starting structure.", "Started from a learned potential's guess instead, DFT relaxes the crystal into another form, with space group C2/c and 16.33 Å³ per atom, which is 20 meV per atom lower, and which the energy above the hull doesn't count."]}, "run_times": {"this_property": ["r²SCAN single point with electric field gradients (20 atoms, 135 k-points): 12 s on 16 vCPUs (Intel Xeon).", "r²SCAN single point (20 atoms, 135 k-points): 14 s on 16 vCPUs (Intel Xeon).", "Together these used 6.9 vCPU-minutes."]}}